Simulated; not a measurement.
{"formula": "Co2P2O7", "space_group": "P-1", "property": "refractive index and optical absorption", "method": {"name": "r²SCAN+U by independent particles, moved to HSE06's gap, without excitons, local fields, phonons or spin–orbit coupling", "program": "dft", "known_error": "We have no test on magnets, and in our tests on 54 other crystals with direct gaps over 1.2 eV, it missed the refractive index measured below the gap by 3% on average."}, "notes": ["In a magnet one shift for all transitions is crude, and those within an ion's own shell, which colour many such crystals, are missing.", "The onsets share the error of HSE06's gap. In our tests on 44 magnetic insulators of 3d metals, HSE06 missed the measured gap, mostly an edge of absorption, by 0.7 eV on average, and was usually too wide.", "The remaining notes are on the crystal's structure and ground state.", "The crystal's structure is within 0.1 Å of space group C2/m.", "In our tests on oxides, the gap in r²SCAN with a U missed measured ones by 0.5 eV on average, and was about as often too wide as too narrow.", "r²SCAN+U can choose the wrong magnetic order, or give one to a crystal that really has none."], "structure": {"cell": {"a": 4.496, "b": 5.278, "c": 5.306, "alpha": 103.89, "beta": 97.86, "gamma": 98.05}, "sites": [["Co", "2i", 0.4953, 0.3082, 0.6871], ["P", "2i", 0.0926, 0.7794, 0.7838], ["O", "1a", 0, 0, 0], ["O", "2i", 0.2126, 0.379, 0.376], ["O", "2i", 0.2757, 0.6173, 0.9258], ["O", "2i", 0.2803, 0.9233, 0.6241]], "relaxed_in": "r²SCAN+U (U = 2.3 eV on Co)", "starting_structure": "a calculated one from the Materials Project"}, "values": {"refractive_index_at_long_wavelengths": 1.73, "electronic_permittivity": 2.98, "refractive_index_at_589_nm": 1.74, "refractive_index_at_589_nm_by_polarisation": {"at 21° from a": 1.73, "at 25° from c": 1.75, "at 22° from b": 1.76}, "birefringence_at_long_wavelengths": 0.025, "birefringence_at_589_nm": 0.027, "abbe_number": 59, "onset_of_direct_absorption_at_1_per_μm_eV": 4.99, "onset_above_band_gap_eV": 0.12, "onset_of_direct_absorption_at_10_per_μm_eV": 6.28, "direct_absorption_at_589_nm_per_μm": 0, "efficiency_of_an_ideal_solar_cell_0.5_μm_thick_by_direct_absorption_percent": 0.0}, "ground_state": {"method": "r²SCAN+U", "program": "dft", "energy_above_hull_meV_per_atom": 8, "magnetic_order": "antiferromagnetic"}, "notes_on_the_results": {"notes": ["Every transition is moved up by 1.18 eV, which makes the least direct gap 4.95 eV, as in HSE06. The band gap in HSE06 is 4.87 eV, and without phonons nothing is absorbed between the two.", "The transition across r²SCAN+U's least direct gap is weak: its Kane energy 2|p|²/m is 0.02 eV, as a mean over polarisations. No transition at that point up to 3.0 eV higher has a mean Kane energy of 1 eV.", "Some polarisation reaches 1 per μm at 4.95 eV, and at 5.58 eV all of them do, a spread of 0.62 eV. The first polarisation lies at 28° from b and the last at 38° from c, 83° apart. In between, the strongest absorption falls back to 0.41 per μm, at 5.48 eV.", "Up to 12 eV, the mean ε₂, smoothed by 0.1 eV, has a peak of 0.95 at 6.8 eV.", "The remaining notes are on the crystal's structure and ground state.", "The crystal lies 8 meV per atom above another structure of this formula, a measured one (COD 2006658) in space group P2_1/c."]}, "run_times": {"this_property": ["HSE06 single point with band energies (22 atoms, 24 k-points, bands at 6 k-points, spin-polarised): 34 s on 16 vCPUs (AMD EPYC).", "r²SCAN+U single point with independent-particle optics (22 atoms, 216 k-points, 163 bands, k·p interpolation between the k-points, spin-polarised): 1.9 min on 16 vCPUs (AMD EPYC).", "r²SCAN+U single point with independent-particle optics (22 atoms, 216 k-points, 1 k-point for the optics, 55 empty bands, spin-polarised): 83 s on 16 vCPUs (AMD EPYC).", "Together these used 61 vCPU-minutes."]}}